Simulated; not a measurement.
{"formula": "BiZnVO5", "space_group": "P2_1/c", "property": "orbital make-up of the electronic states", "method": {"name": "r²SCAN, with Löwdin's projections of the states", "program": "our DFT code", "known_error": "In our tests on 61 crystals, our DFT code and VASP agreed within 0.05 eV on a centre and 1 point on a share nine times in ten, but another choice of orbitals often changes a share by 10 to 60% of itself, and typically moves a centre by 0.1 eV, or by 0.3 for an early metal's d and 0.7 for a metal's p."}, "notes": ["Our DFT code projects the states on free atoms' orbitals, made orthogonal by Löwdin's method, and our own script averages over energy, so counts and shares are approximate.", "A shell's centre is the mean energy of the middle 80% of its filled states, over all its element's atoms, and its marks are the means around their 10% and 90% points. Its count includes its share of the bonds, so a formally empty shell has one too.", "What a shell has below the lowest energy that is counted, as in the 2s bands of N, O and F, is left out, so its count can be short.", "In our tests against measurement (in arXiv:1505.05245 and arXiv:2007.11150), r²SCAN put the d states of Zn and Cd 1.6 to 3.2 eV too high.", "Energies are from the valence-band top, and states are counted down to −12 eV, or −17 for Bi 6s and Zn 3d. A shell may have gaps between its marks, so its centre is a mean and needn't be a level. Weight in a distant band can pull a mark far out, and the centre too.", "The shares of the highest filled and the lowest empty state are means over any states that are degenerate with them. Those within 0.3 eV can differ, since a flatter band nearby can outweigh that state.", "The rest of the states lies in shells that aren't named, such as most elements' outer s, or in no orbital, as between the atoms. Most metals' empty p shells aren't projected on, so their neighbours' counts and shares take in part of that weight.", "These states are calculated without spin–orbit coupling, which would split Bi 6p.", "The remaining notes are on the crystal's structure and ground state.", "With spin–orbit coupling a gap in r²SCAN is usually too narrow, so it needn't be nearer the real one than the gap without."], "caution": "The crystal's structure or ground state is in some doubt; see the notes after the results.", "structure": {"cell": {"a": 5.266, "b": 11.692, "c": 7.867, "beta": 112.78}, "sites": [["Bi", "4e", 0.0696, 0.0946, 0.1825], ["Zn", "4e", 0.4504, 0.0823, 0.8286], ["V", "4e", 0.1832, 0.6494, 0.9695], ["O", "4e", 0.1589, 0.1729, 0.6358], ["O", "4e", 0.2483, 0.5756, 0.1707], ["O", "4e", 0.2368, 0.0248, 0.9823], ["O", "4e", 0.2936, 0.5692, 0.8252], ["O", "4e", 0.3197, 0.715, 0.51]], "relaxed_in": "r²SCAN", "starting_structure": "a calculated one from the Materials Project"}, "values": {"filled_shells": {"Bi 6s": {"electrons_per_atom": 1.7, "centre_eV": -7.84, "lower_mark_eV": -9.5, "upper_mark_eV": -0.9}, "Bi 6p": {"electrons_per_atom": 1.3, "centre_eV": -3.27, "lower_mark_eV": -5.1, "upper_mark_eV": -0.8}, "Zn 3d": {"electrons_per_atom": 9.9, "centre_eV": -4.1, "lower_mark_eV": -5.0, "upper_mark_eV": -1.9}, "V 3d": {"electrons_per_atom": 3.0, "centre_eV": -3.31, "lower_mark_eV": -4.9, "upper_mark_eV": -1.5}, "O 2p": {"electrons_per_atom": 4.9, "centre_eV": -2.45, "lower_mark_eV": -4.8, "upper_mark_eV": -0.6}}, "shares_within_0.3_eV_of_the_valence_band_top_percent": {"O 2p": 77, "Zn 3d": 8, "Bi 6s": 6, "Bi 6p": 4, "V 3d": 2, "the rest": 2}, "shares_within_0.3_eV_of_the_conduction_band_bottom_percent": {"V 3d": 65, "O 2p": 20, "Bi 6p": 10, "the rest": 5}, "shares_of_the_highest_filled_state_percent": {"O 2p": 71, "Bi 6s": 12, "Bi 6p": 8, "Zn 3d": 5, "V 3d": 2, "the rest": 2}, "shares_of_the_lowest_empty_state_percent": {"V 3d": 64, "Bi 6p": 15, "O 2p": 15, "the rest": 5}}, "ground_state": {"method": "r²SCAN", "program": "our DFT code", "energy_above_hull_meV_per_atom": 11, "magnetic_order": "none"}, "notes_on_the_results": {"notes": ["The remaining notes are on the crystal's structure and ground state.", "Learned potentials relaxed some other structures of this formula and put them higher, and DFT didn't calculate them, so one may still be lower.", "The ground state's band edges weren't searched for again with spin–orbit coupling, so its gap with that may be too wide.", "Without spin–orbit coupling, a wide gap in r²SCAN of an oxide of Bi is typically within about 10% of the measured edge of absorption."]}, "run_times": {"this_property": ["Our DFT code, r²SCAN single point with density of states (32 atoms, 60 k-points, 440-point k-mesh for the density of states): 84 s on 16 vCPUs (AMD EPYC)."]}}